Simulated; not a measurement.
{"formula": "InCr2Se4", "space_group": "Fd-3m", "property": "surface energy and work function", "of": {"face": "(1 0 0)", "terminations": ["half a plane of In, with 2 Se at 1.21 Å beneath it as cut", "half a plane of In, with 2 Se at 1.21 Å beneath it as cut"]}, "method": {"name": "r²SCAN on a slab", "program": "dft", "known_error": "In our r²SCAN tests on four faces of Fe and Ni, work functions were 0.25 to 1.0 eV too low, and Fe's mean surface energy matched measurement; other magnets' are untested."}, "notes": ["The slab was started in the crystal's magnetic order, and no other was tried at the face.", "The surface stress is rough: in our test on one face of a metal, it went from 0.8 to 1.9 N/m with the mesh and the thickness.", "The moments are sizes, for each element's outermost atoms, however deep those lie. Each is within a sphere whose radius is about 0.4 of its atom's shortest bond, so a change in that bond at the face changes the value by that alone.", "The cut leaves half of one plane on each side, and a face that ends in a whole plane can have very different values.", "The cut breaks 6.7 Cr–Se (2.59 Å) and 3.4 In–Se (2.63 Å) bonds per nm², for the two new faces together.", "The slab's two sides end in the same planes, but their atoms may lie differently, so its energy and stress are their means, and any pair of numbers has one for each.", "The slab is bare and stoichiometric. A learned potential (PET-OMat) chose its cut and starting positions, from which r²SCAN relaxed it, with its middle held. A reconstruction may have been missed, and no other thickness was tried.", "The remaining notes are on the crystal's structure and ground state.", "Without a U, r²SCAN can turn an insulating sulfide or selenide with moments into a metal, as r²SCAN did GaV₄S₈ in our tests, though most such metals had no gap in HSE06 either.", "r²SCAN can give a metal moments that are too large, or that the real one lacks, and can choose the wrong order."], "structure": {"origin_choice": 2, "cell": {"a": 10.925}, "sites": [["In", "8a", 0.125, 0.125, 0.125], ["Cr", "16d", 0.5, 0.5, 0.5], ["Se", "32e", 0.2641, 0.2641, 0.2641]], "relaxed_in": "r²SCAN", "starting_structure": "a calculated one from the Open Quantum Materials Database", "slab": {"atoms": 56, "thickness_A": 10.9, "surface_cell": {"a": 7.72, "b": 15.45, "gamma": 90.0}}}, "values": {"mean_surface_energy_J_per_m2": 0.45, "work_function_eV": [4.58, 4.61], "mean_tensile_surface_stress_averaged_over_directions_N_per_m": 1.9, "outer_atoms_move_out_from_slab_middle_A": [{"In": 0.38}, {"In": 0.37}], "moment_within_spheres_of_topmost_atoms_μB": [{"Cr": 3.15}, {"Cr": 3.16}], "their_moment_within_spheres_in_the_crystal_μB": [{"Cr": 3.25}, {"Cr": 3.25}]}, "ground_state": {"method": "r²SCAN", "program": "dft", "energy_above_hull_meV_per_atom": 12, "magnetic_order": "ferromagnetic"}, "notes_on_the_results": {"notes": ["Another cut of this face gives 0.45 J/m², as the mean of its two sides."]}, "run_times": {"this_property": ["The learned potential PET-OMat, first guess at the structure, which DFT may not use (14 atoms): 6 s on 4 vCPUs (AMD EPYC).", "The learned potential PET-OMat, screening and relaxations of candidate slabs, 3 runs (at most 96 atoms): from 64 s (1 face) to 3.3 min (7 faces) on 16 vCPUs, summing to 5.6 min.", "r²SCAN relaxation in a fixed cell, 5 runs (spin-polarised, cell with vacuum): from 37 s (28 atoms, 25 k-points, 5 steps) to 16 min (56 atoms, 15 k-points, 7 steps) on 16 vCPUs, summing to 27 min.", "r²SCAN single point, 10 runs (spin-polarised): from 41 s (14 atoms, 539 k-points) to 6.5 min (56 atoms, 49 k-points, cell with vacuum) on 16 vCPUs, summing to 31 min.", "Together these used 17 vCPU-hours.", "These runs were for 5 cuts of its faces together."]}}